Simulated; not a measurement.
{"material": "amorphous La₄₆Ti₂₈Ge₂₆ oxide", "family": "optical oxide films and glasses", "design": {"base": "La", "second": "Ge", "second_percent": 26, "third": "Ti", "third_percent": 28, "fourth": null, "fourth_percent": 0}, "nominal_atomic_percent": {"Ge": 9.39, "La": 16.61, "O": 63.9, "Ti": 10.11}, "method": "One cell of this glass, which learned potentials quenched from the melt and DFT then relaxed. One cell's values scatter about the glass's. Springs kept the hot anions from pairing. So fast a quench leaves more disorder than a real glass has, and the composition may really crystallise or unmix. VASP then calculated the cells in r²SCAN+rVV10 at one k-point, without spin. A cell counts as relaxed if no force is over 0.15 eV/Å. A learned potential proposes how the ions follow a strain or a field, and directions in which it slides are pinned. That can leave one cell's modulus a fifth too high. The moduli are Voigt's averages, an upper bound. Neighbours are counted within 1.32 times the cation's usual distance to its three nearest anions, and their means are over the cations. The mean bond length averages each kind of bond's median. The formation energy is from the elements' crystals and molecules, whose runs had their own cutoff and k-meshes, with no correction. The electrons' responses are plain r²SCAN's. The spectrum is of independent electrons on a finer mesh, with the empty bands raised by HSE06's shift. Tauc's line is fitted where α is 30,000 to 200,000 per cm, and no gap is given where it ends well below the cells' lowest transitions. The index is at 633 nm, from ε∞ in a finite field, with that spectrum's dispersion.", "check_against_measurements": {"summary": "Against measurements on dense films and bulk glasses of oxides and oxynitrides, this method's mean error, and its root-mean-square error in a change, were: density 1% low and 5% (45 cases); Young's modulus 18% low and 21% (29 cases); index 1% high and 3% (34 cases); dielectric constant κ 3% low and 37% (76 cases); Tauc gap 13% low and 23% (31 cases, and 1 with no value). Over amorphous materials of all sorts, they were 1% high and 2% for 50 bond lengths, and 1% high and 13% for 53 coordination numbers. No formation energy or thermal conductivity was compared.", "properties": {"density": {"bar": "met", "least_change_taken_as_resolved": "12%"}, "Young's modulus": {"bar": "missed, with an error in a change of 21% (23% among films), against a bar of 11% and 64% for predicting no change", "least_change_taken_as_resolved": "26%"}, "refractive index": {"bar": "missed, with an error in a change of 4.1% among films, against a bar of 3.5% and 19% for predicting no change", "least_change_taken_as_resolved": "7%"}, "dielectric constant κ": {"bar": "missed, with an error in a change of 37% (45% among films), against a bar of 15% and 90% for predicting no change", "least_change_taken_as_resolved": "57%"}, "Tauc gap": {"bar": "missed, with an error in a change of 23%, against a bar of 9% and 39% for predicting no change", "least_change_taken_as_resolved": "26%"}, "mean bond length": {"bar": "missed, with an error in a change of 2.7% among films, against a bar of 2% and 22% for predicting no change", "least_change_taken_as_resolved": "4%"}, "mean coordination number": {"bar": "missed, with an error in a change of 13% (15% among films), against a bar of 10% and 69% for predicting no change", "least_change_taken_as_resolved": "17%"}}}, "known_limit": "In the comparison with measurements, five of nine films with much La or Zr had a calculated κ of 1.6 to 1.8 times the measured one, though two of LaLuO₃ had a third too little. So a rise in κ that comes from adding either may not be real.", "atoms_in_the_cell": {"Ge": 9, "La": 16, "O": 62, "Ti": 10}, "density_g_per_cm3": 5.175, "youngs_modulus_gpa": 84.24, "mean_coordination": 5.886, "mean_bond_length_angstrom": 2.209, "formation_energy_ev_per_atom": -3.142, "static_dielectric_constant": 16.364, "refractive_index": 2.015, "tauc_gap_ev": 4.908, "bulk_modulus_gpa": 70.584, "shear_modulus_gpa": 32.373, "electronic_dielectric_constant": 3.925, "hse06_gap_between_levels_at_gamma_ev": 4.617, "failures": [], "structure_from_the_learned_potential": {"cubic_cell_side_angstrom": 11.188, "positions_angstrom": {"Ge": [[5.228, 8.881, 6.021], [8.116, 3.781, 3.781], [6.458, 5.972, 5.622], [8.334, 6.653, 9.264], [6.544, 0.94, 10.149], [9.374, 1.941, 6.181], [10.975, 7.868, 2.08], [8.154, 6.467, 1.142], [1.364, 2.011, 10.667]], "La": [[3.361, 11.121, 4.066], [8.754, 2.901, 0.689], [7.803, 8.607, 3.601], [5.038, 9.05, 0.887], [4.318, 1.97, 1.152], [4.074, 3.666, 4.818], [0.172, 4.011, 4.781], [2.331, 5.184, 1.556], [10.885, 10.16, 4.473], [6.398, 3.639, 8.346], [3.985, 10.489, 8.982], [2.598, 7.33, 4.878], [9.72, 10.477, 0.411], [8.315, 10.254, 7.94], [1.364, 0.933, 6.921], [4.497, 6.685, 8.825]], "O": [[1.832, 2.273, 8.922], [0.894, 4.744, 8.86], [7.053, 5.239, 3.982], [5.368, 11.174, 10.982], [0.058, 7.933, 7.015], [5.214, 8.659, 9.762], [6.793, 5.876, 9.304], [4.825, 6.049, 4.522], [6.096, 10.144, 6.859], [3.44, 2.164, 3.317], [1.257, 10.93, 2.683], [7.088, 2.558, 3.095], [10.126, 9.555, 9.459], [1.712, 10.274, 5.46], [10.908, 5.634, 6.309], [2.998, 6.562, 10.853], [8.463, 7.86, 7.981], [8.581, 3.53, 9.431], [2.822, 9.283, 11.007], [4.016, 4.168, 8.847], [10.52, 10.586, 7.065], [1.121, 7.708, 9.183], [3.657, 10.774, 1.791], [9.656, 3.894, 2.952], [8.439, 10.845, 4.319], [8.001, 1.142, 6.83], [5.457, 5.365, 6.897], [10.763, 1.513, 5.164], [2.775, 0.815, 10.9], [3.903, 0.633, 6.549], [2.218, 3.166, 0.526], [0.606, 6.688, 0.962], [8.137, 0.26, 10.03], [4.625, 4.45, 2.184], [10.416, 2.699, 7.45], [4.427, 8.987, 4.473], [5.837, 0.612, 4.552], [6.432, 2.502, 10.922], [9.817, 9.247, 2.437], [8.632, 0.883, 1.784], [5.721, 2.758, 6.265], [8.747, 3.402, 5.4], [2.394, 5.952, 7.198], [1.668, 10.441, 8.519], [9.417, 6.808, 2.313], [8.56, 7.403, 10.88], [7.649, 4.859, 1.031], [3.986, 8.269, 7.072], [5.851, 1.103, 8.525], [0.772, 7.898, 3.537], [2.04, 5.094, 3.981], [8.1, 5.758, 6.325], [0.414, 0.664, 0.228], [9.361, 8.147, 5.24], [6.663, 10.277, 2.35], [6.57, 7.769, 5.602], [3.947, 7.057, 2.266], [6.663, 7.237, 1.847], [9.818, 5.792, 8.77], [0.589, 9.102, 0.818], [2.201, 3.253, 6.389], [10.907, 2.973, 10.486]], "Ti": [[1.897, 10.676, 1.009], [1.696, 7.812, 10.9], [0.223, 9.387, 8.247], [10.253, 3.807, 8.961], [2.418, 3.897, 8.124], [5.702, 0.94, 6.33], [9.467, 6.957, 6.523], [5.31, 5.998, 2.693], [0.771, 6.333, 7.834], [7.392, 0.547, 3.189]]}}, "structure_relaxed_by_dft": {"cubic_cell_side_angstrom": 11.173, "positions_angstrom": {"Ge": [[5.223, 8.872, 6.036], [8.095, 3.773, 3.755], [6.458, 5.965, 5.627], [8.34, 6.659, 9.258], [6.521, 0.942, 10.133], [9.358, 1.94, 6.168], [10.946, 7.85, 2.07], [8.141, 6.458, 1.143], [1.349, 2.013, 10.651]], "La": [[3.357, 11.101, 4.06], [8.755, 2.893, 0.672], [7.776, 8.588, 3.612], [5.011, 9.026, 0.9], [4.306, 1.983, 1.166], [4.072, 3.681, 4.821], [0.164, 3.998, 4.762], [2.34, 5.19, 1.571], [10.875, 10.153, 4.442], [6.387, 3.641, 8.339], [3.986, 10.463, 8.973], [2.573, 7.355, 4.884], [9.689, 10.439, 0.408], [8.323, 10.244, 7.921], [1.371, 0.927, 6.9], [4.482, 6.668, 8.816]], "O": [[1.82, 2.27, 8.901], [0.902, 4.728, 8.844], [7.034, 5.228, 3.973], [5.35, 11.154, 10.971], [0.055, 7.912, 7.017], [5.188, 8.638, 9.767], [6.79, 5.888, 9.291], [4.823, 6.063, 4.534], [6.08, 10.146, 6.879], [3.439, 2.163, 3.33], [1.238, 10.936, 2.676], [7.066, 2.543, 3.066], [10.127, 9.539, 9.439], [1.723, 10.191, 5.446], [10.904, 5.626, 6.302], [3.016, 6.565, 10.864], [8.471, 7.857, 7.962], [8.561, 3.504, 9.382], [2.799, 9.288, 11.001], [4.006, 4.16, 8.847], [10.516, 10.562, 7.044], [1.177, 7.703, 9.154], [3.653, 10.762, 1.794], [9.644, 3.88, 2.927], [8.422, 10.821, 4.312], [7.982, 1.132, 6.809], [5.443, 5.359, 6.898], [10.744, 1.489, 5.146], [2.765, 0.82, 10.898], [3.894, 0.651, 6.508], [2.199, 3.164, 0.544], [0.598, 6.665, 0.941], [8.116, 0.253, 10.01], [4.613, 4.454, 2.18], [10.412, 2.692, 7.431], [4.445, 8.986, 4.474], [5.828, 0.598, 4.532], [6.427, 2.499, 10.926], [9.773, 9.226, 2.428], [8.635, 0.876, 1.774], [5.737, 2.763, 6.243], [8.733, 3.396, 5.376], [2.405, 5.93, 7.189], [1.677, 10.441, 8.501], [9.398, 6.791, 2.33], [8.562, 7.421, 10.876], [7.653, 4.845, 1.001], [3.973, 8.273, 7.091], [5.813, 1.126, 8.514], [0.764, 7.883, 3.529], [2.035, 5.096, 3.984], [8.102, 5.742, 6.32], [0.393, 0.654, 0.212], [9.365, 8.139, 5.22], [6.675, 10.243, 2.323], [6.578, 7.771, 5.637], [3.915, 7.063, 2.299], [6.641, 7.22, 1.845], [9.822, 5.778, 8.792], [0.584, 9.078, 0.835], [2.199, 3.233, 6.365], [10.883, 2.985, 10.476]], "Ti": [[1.89, 10.672, 1.008], [1.696, 7.795, 10.892], [0.238, 9.378, 8.225], [10.238, 3.799, 8.943], [2.417, 3.89, 8.096], [5.699, 0.944, 6.305], [9.469, 6.949, 6.503], [5.291, 6.006, 2.706], [0.784, 6.318, 7.837], [7.39, 0.537, 3.167]]}}, "run_times": ["melt and quench on the learned potential PET-MAD-S 1.6 (with VASP's single points, to correct its pressure), 6 runs (97 atoms): 8,256 to 12,865 s each on 4 vCPUs (AMD EPYC).", "r²SCAN+rVV10 relaxation in VASP, 6 runs (97 atoms): 1,019 to 5,499 s each on 16 vCPUs (AMD EPYC, Intel Xeon).", "r²SCAN response to a field in VASP, 4 runs (97 atoms): 1,835 to 3,409 s each on 16 vCPUs (AMD EPYC, Intel Xeon).", "r²SCAN+rVV10 force constants in VASP, 4 runs (97 atoms): 1,465 to 4,775 s each on 16 vCPUs (AMD EPYC).", "r²SCAN+rVV10 elastic constants in VASP, 6 runs (97 atoms): 2,685 to 7,006 s each on 16 vCPUs (AMD EPYC, Intel Xeon).", "HSE06 levels in VASP, 4 runs (97 atoms): 316 to 751 s each on 16 vCPUs (AMD EPYC, Intel Xeon).", "r²SCAN optical spectrum in VASP, 4 runs (97 atoms): 945 to 2,281 s each on 16 vCPUs (AMD EPYC)."]}